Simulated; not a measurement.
{"material": "amorphous Ta₀.₇Y₀.₃O₂.₂ on SiGe", "family": "amorphous insulators on silicon, germanium and other cubic channels", "design": {"channel": "SiGe", "host": "Ta", "guest": "Y", "share": 0.3, "nitrogen": 0}, "what": "one periodic stack of amorphous Ta₀.₇Y₀.₃O₂.₂ and SiGe(001), with two interfaces", "formula": "Ta25Y11Ge44O95Si44", "method": "A stack is periodic, with two abrupt interfaces on SiGe(001), and has no native oxide, interlayer, hydrogen or fixed charge. The insulator has just enough extra anions to take the electrons of the faces' cut bonds. The channel is an unstrained, ordered cell of eight atoms, and not a random alloy. The insulator was melted and quenched between the faces by the learned potential PET-MAD, with every mass set to 25 u, under restraints that keep the channel whole, its back bonds free of anions, the anions apart and the film unpolarised. Then r²SCAN relaxed it for up to about eight steps at one k-point, with the channel's inner planes held, and lined up the two sides by the potentials at their atoms. The insulator's edges are medians over 6 cells of the glass alone, which PET-MAD quenched and r²SCAN relaxed. They are from PBE0 with 1/ε∞ of exact exchange, in one snapshot of PET-MAD's zero-point and 300 K vibrations. The channel's edges are HSE06's at r²SCAN's lattice, with the valence edge raised as spin–orbit coupling raises r²SCAN's. The code is our DFT code, but for the channel's lattice and spin–orbit shift and the glass's ε∞, which are VASP's.", "check_against_measurements": {"summary": "This method failed its check, against internal photoemission from one group on 12 channels and photoemission from seven groups on silicon. Between channels, a change in the insulator's conduction edge over the channel's valence edge was 0.68 eV off (root mean square), where 0.5 was allowed and predicting no change gives 0.70. A change of insulator was 0.69 eV off for electrons, against 0.64, and 0.87 for holes, against 0.92. Without silica, both were about twice as far off as predicting no change. Against internal photoemission, the conduction edges of insulators other than silica lay 0.5 eV too low on silicon, on average, and 0.5 eV too high on germanium. Barriers for holes were 0.7 eV too high on average, and Al₂O₃'s and HfO₂'s on silicon 0.9 to 2.3 eV too high. Nine of the alloy channels weren't compared, SiGe among them. The channel's gap, which the barrier for electrons subtracts, is unchecked, as are the density, the permittivity and the bonds.", "properties": {}}, "caveats": ["The potential feels no long-range field, and it sets where the ions near the interface end up, and so the interface's dipole. Melting eight pairs again in r²SCAN moved their mean barriers by up to 0.7 eV, and the standard errors leave that out.", "A stack has a gap if r²SCAN gives it over 0.3 eV at its one k-point. The others are averaged in, and the mean is unsound if they are the majority.", "By our own rule, a cell is partly crystallised if its cations' strongest Bragg peak is over half a perfect crystal's. Glassy ones have 0.15 to 0.4 of it, and some lie between.", "The hybrid's gaps of these glasses can miss those of real films by about 2 eV either way. Silica's is 9.9 eV against a measured 8.9 (Afanas'ev and Stesmans, 2000)."], "this_stack": {"electron_barrier_ev": 1.55, "hole_barrier_ev": 3.424, "r2scan_gap_at_one_k_point_ev": 0.568}, "mean_of_all_stacks": {"electron_barrier_ev": 1.37, "hole_barrier_ev": 3.604, "percent_with_a_gap": 100.0}, "partly_crystallised": false, "strongest_bragg_peak_of_the_cations": 0.228, "mean_atom_of_the_channel_faces": {"bonds_to_insulator_anions": 2.0, "bonds_to_insulator_cations": 0.0, "bonds_along_the_face": 0.0, "share_with_under_four_bonds": 0.062}, "largest_force_left_ev_angstrom": 0.089, "quench_ps": 13.8, "structure_from_learned_potential": {"lattice_angstrom": [[11.106, 0.0, 0.0], [0.0, 11.106, 0.0], [0.0, 0.0, 32.633]], "sites_fractional": [["Si", 0.0062, 0.0372, 0.4294], ["Ge", 0.2244, 0.2461, 0.4296], ["Si", 0.0285, 0.5325, 0.4296], ["Ge", 0.2423, 0.7491, 0.4226], ["Si", 0.5291, 0.0034, 0.4267], ["Ge", 0.729, 0.2282, 0.4222], ["Si", 0.519, 0.5181, 0.4272], ["Ge", 0.7388, 0.7251, 0.4254], ["Si", 0.1156, 0.3812, 0.3843], ["Ge", 0.3774, 0.1226, 0.3896], ["Si", 0.1074, 0.8844, 0.3861], ["Ge", 0.382, 0.6238, 0.3828], ["Si", 0.6151, 0.3763, 0.3836], ["Ge", 0.8794, 0.1281, 0.3799], ["Si", 0.6271, 0.8709, 0.3814], ["Ge", 0.8849, 0.62, 0.3837], ["Si", 0.0037, 0.2545, 0.3398], ["Ge", 0.2456, 0.0027, 0.3439], ["Si", 0.0012, 0.7514, 0.3413], ["Ge", 0.2465, 0.4994, 0.3413], ["Si", 0.4975, 0.2459, 0.3423], ["Ge", 0.7495, 0.9992, 0.3397], ["Si", 0.5036, 0.7494, 0.3399], ["Ge", 0.7478, 0.498, 0.3417], ["Si", 0.1223, 0.125, 0.2978], ["Ge", 0.3778, 0.375, 0.2978], ["Si", 0.1223, 0.625, 0.2978], ["Ge", 0.3778, 0.875, 0.2978], ["Si", 0.6223, 0.125, 0.2978], ["Ge", 0.8778, 0.375, 0.2978], ["Si", 0.6223, 0.625, 0.2978], ["Ge", 0.8778, 0.875, 0.2978], ["Si", 0.0027, 0.0, 0.2552], ["Ge", 0.2472, 0.25, 0.2552], ["Si", 0.0027, 0.5, 0.2552], ["Ge", 0.2472, 0.75, 0.2552], ["Si", 0.5027, 0.0, 0.2552], ["Ge", 0.7472, 0.25, 0.2552], ["Si", 0.5027, 0.5, 0.2552], ["Ge", 0.7472, 0.75, 0.2552], ["Si", 0.1223, 0.375, 0.2127], ["Ge", 0.3778, 0.125, 0.2127], ["Si", 0.1223, 0.875, 0.2127], ["Ge", 0.3778, 0.625, 0.2127], ["Si", 0.6223, 0.375, 0.2127], ["Ge", 0.8778, 0.125, 0.2127], ["Si", 0.6223, 0.875, 0.2127], ["Ge", 0.8778, 0.625, 0.2127], ["Si", 0.0027, 0.25, 0.1702], ["Ge", 0.2472, 0.0, 0.1702], ["Si", 0.0027, 0.75, 0.1702], ["Ge", 0.2472, 0.5, 0.1702], ["Si", 0.5027, 0.25, 0.1702], ["Ge", 0.7472, 0.0, 0.1702], ["Si", 0.5027, 0.75, 0.1702], ["Ge", 0.7472, 0.5, 0.1702], ["Si", 0.1223, 0.125, 0.1276], ["Ge", 0.3778, 0.375, 0.1276], ["Si", 0.1223, 0.625, 0.1276], ["Ge", 0.3778, 0.875, 0.1276], ["Si", 0.6223, 0.125, 0.1276], ["Ge", 0.8778, 0.375, 0.1276], ["Si", 0.6223, 0.625, 0.1276], ["Ge", 0.8778, 0.875, 0.1276], ["Si", 0.9992, 0.0043, 0.0876], ["Ge", 0.2489, 0.245, 0.0836], ["Si", 0.0035, 0.4965, 0.0822], ["Ge", 0.2483, 0.7494, 0.0838], ["Si", 0.5054, 0.9993, 0.085], ["Ge", 0.7474, 0.2485, 0.0836], ["Si", 0.5007, 0.5036, 0.0838], ["Ge", 0.7581, 0.7397, 0.0858], ["Si", 0.1191, 0.3648, 0.0392], ["Ge", 0.3842, 0.1209, 0.0406], ["Si", 0.1127, 0.8761, 0.0461], ["Ge", 0.3897, 0.6408, 0.0389], ["Si", 0.6128, 0.3707, 0.0411], ["Ge", 0.9029, 0.1445, 0.0439], ["Si", 0.6363, 0.8729, 0.0477], ["Ge", 0.8863, 0.6236, 0.037], ["Si", 0.067, 0.2356, 0.9811], ["Ge", 0.2356, 0.9985, 0.0032], ["Si", 0.9847, 0.7837, 0.9974], ["Ge", 0.2655, 0.4915, 0.0026], ["Si", 0.4695, 0.2714, 0.9958], ["Ge", 0.7816, 0.9892, 0.0102], ["Si", 0.549, 0.7482, 0.9992], ["Ge", 0.7242, 0.5134, 0.9992], ["O", 0.9306, 0.0395, 0.5573], ["Ta", 0.8948, 0.9286, 0.8386], ["O", 0.7099, 0.0431, 0.5264], ["O", 0.7241, 0.4658, 0.7097], ["O", 0.4747, 0.8724, 0.8708], ["O", 0.4783, 0.009, 0.7985], ["O", 0.7808, 0.7516, 0.477], ["Y", 0.1334, 0.6965, 0.8138], ["O", 0.4926, 0.3474, 0.5688], ["O", 0.6842, 0.5666, 0.8787], ["O", 0.1817, 0.8052, 0.6867], ["O", 0.2368, 0.1, 0.78], ["O", 0.5665, 0.535, 0.8013], ["O", 0.1091, 0.344, 0.8595], ["O", 0.5762, 0.8104, 0.7981], ["O", 0.2042, 0.4296, 0.5785], ["O", 0.3714, 0.3769, 0.9885], ["Ta", 0.8845, 0.926, 0.5933], ["O", 0.9671, 0.0657, 0.6444], ["Ta", 0.1986, 0.6196, 0.5866], ["O", 0.6942, 0.4422, 0.6299], ["Ta", 0.8329, 0.1157, 0.9249], ["Y", 0.6199, 0.1055, 0.5811], ["O", 0.1065, 0.2804, 0.6829], ["O", 0.3275, 0.2248, 0.6179], ["O", 0.2184, 0.5397, 0.9518], ["O", 0.1237, 0.1183, 0.4376], ["Ta", 0.7272, 0.4172, 0.895], ["O", 0.112, 0.327, 0.9447], ["Ta", 0.786, 0.5689, 0.6595], ["O", 0.3765, 0.4405, 0.654], ["O", 0.5165, 0.0644, 0.6422], ["O", 0.9976, 0.229, 0.518], ["O", 0.0328, 0.8655, 0.6151], ["Ta", 0.978, 0.3832, 0.8217], ["Ta", 0.4159, 0.5462, 0.7801], ["O", 0.8225, 0.381, 0.7902], ["O", 0.9197, 0.0281, 0.4697], ["Ta", 0.7448, 0.3345, 0.7423], ["O", 0.3071, 0.5934, 0.8179], ["O", 0.5401, 0.713, 0.5392], ["O", 0.2715, 0.7763, 0.5777], ["Ta", 0.6106, 0.9586, 0.8373], ["O", 0.5285, 0.8502, 0.9627], ["O", 0.7609, 0.2434, 0.5627], ["O", 0.0449, 0.7344, 0.7524], ["Ta", 0.3632, 0.1118, 0.6579], ["O", 0.7357, 0.843, 0.8562], ["O", 0.1482, 0.5848, 0.8823], ["Y", 0.2806, 0.999, 0.8414], ["O", 0.8466, 0.227, 0.7127], ["O", 0.4268, 0.6846, 0.7457], ["O", 0.0412, 0.5176, 0.8017], ["O", 0.9393, 0.5749, 0.6887], ["Ta", 0.1909, 0.4154, 0.9044], ["O", 0.19, 0.5538, 0.7228], ["Ta", 0.0838, 0.6622, 0.7008], ["O", 0.5115, 0.9219, 0.4664], ["O", 0.5785, 0.3354, 0.8818], ["Y", 0.4252, 0.1964, 0.7739], ["O", 0.0165, 0.2375, 0.786], ["Y", 0.8822, 0.6255, 0.5348], ["O", 0.6042, 0.2577, 0.7549], ["Ta", 0.4357, 0.8488, 0.7652], ["O", 0.3365, 0.3447, 0.9007], ["O", 0.3685, 0.3911, 0.7605], ["O", 0.7531, 0.4368, 0.9516], ["Y", 0.6485, 0.8661, 0.511], ["O", 0.7363, 0.9782, 0.6182], ["O", 0.2358, 0.0072, 0.6495], ["Ta", 0.4664, 0.2074, 0.8919], ["O", 0.6297, 0.6371, 0.9823], ["O", 0.1365, 0.6302, 0.4343], ["O", 0.4695, 0.4697, 0.4698], ["O", 0.7217, 0.0543, 0.9628], ["Ta", 0.3611, 0.3933, 0.6007], ["O", 0.3839, 0.1894, 0.8413], ["Ta", 0.7963, 0.401, 0.5838], ["O", 0.7177, 0.5018, 0.5425], ["O", 0.8809, 0.8803, 0.9849], ["O", 0.7868, 0.2493, 0.4719], ["O", 0.957, 0.777, 0.8378], ["O", 0.066, 0.0379, 0.7175], ["O", 0.9518, 0.8226, 0.6872], ["O", 0.9011, 0.3201, 0.6303], ["O", 0.2686, 0.8958, 0.9622], ["Ta", 0.9598, 0.2187, 0.6686], ["O", 0.4929, 0.7814, 0.6305], ["Ta", 0.0721, 0.0827, 0.7752], ["O", 0.7542, 0.0317, 0.8186], ["O", 0.2275, 0.3209, 0.476], ["Ta", 0.0857, 0.9309, 0.6673], ["O", 0.9325, 0.9533, 0.7775], ["O", 0.8524, 0.588, 0.6068], ["O", 0.8231, 0.808, 0.5588], ["Ta", 0.4084, 0.8844, 0.9238], ["O", 0.6237, 0.1121, 0.4346], ["O", 0.5025, 0.2149, 0.9519], ["Y", 0.7033, 0.667, 0.8213], ["O", 0.4576, 0.9281, 0.7159], ["O", 0.0703, 0.0137, 0.8305], ["Ta", 0.4424, 0.7934, 0.5786], ["Ta", 0.8692, 0.8358, 0.7389], ["O", 0.7988, 0.7106, 0.7655], ["O", 0.1968, 0.8275, 0.8782], ["Ta", 0.1897, 0.7106, 0.9193], ["Y", 0.0944, 0.3928, 0.5186], ["O", 0.5862, 0.0845, 0.8768], ["O", 0.3787, 0.5668, 0.5782], ["O", 0.7835, 0.2354, 0.8923], ["O", 0.0575, 0.7404, 0.9566], ["O", 0.1385, 0.6199, 0.6384], ["O", 0.9089, 0.9994, 0.8926], ["O", 0.7098, 0.7109, 0.6684], ["O", 0.0847, 0.6259, 0.5461], ["O", 0.9384, 0.438, 0.5562], ["O", 0.3629, 0.048, 0.9067], ["O", 0.8797, 0.4323, 0.8665], ["Y", 0.6159, 0.89, 0.67], ["Y", 0.2608, 0.3843, 0.703], ["O", 0.1505, 0.1176, 0.9801], ["O", 0.6236, 0.616, 0.4373], ["O", 0.2853, 0.8505, 0.7928], ["O", 0.3581, 0.1958, 0.7069], ["O", 0.5028, 0.943, 0.5628], ["O", 0.9396, 0.1938, 0.959], ["Y", 0.5292, 0.5134, 0.5304], ["Ta", 0.8596, 0.1434, 0.5118], ["O", 0.7412, 0.9231, 0.7201], ["O", 0.3586, 0.7164, 0.9247], ["O", 0.9783, 0.5011, 0.4745]]}, "structure_after_r2scan": {"lattice_angstrom": [[11.106, 0.0, 0.0], [0.0, 11.106, 0.0], [0.0, 0.0, 32.633]], "sites_fractional": [["Si", 0.0046, 0.0381, 0.4285], ["Ge", 0.2268, 0.2377, 0.429], ["Si", 0.0275, 0.5235, 0.4293], ["Ge", 0.2246, 0.7306, 0.4104], ["Si", 0.5327, 0.9999, 0.4267], ["Ge", 0.727, 0.2274, 0.4219], ["Si", 0.5235, 0.514, 0.4277], ["Ge", 0.7417, 0.7222, 0.4251], ["Si", 0.1183, 0.374, 0.3854], ["Ge", 0.3789, 0.1176, 0.3903], ["Si", 0.1025, 0.8862, 0.3848], ["Ge", 0.3886, 0.6199, 0.3822], ["Si", 0.6154, 0.3735, 0.3837], ["Ge", 0.8782, 0.1304, 0.3798], ["Si", 0.631, 0.8691, 0.3823], ["Ge", 0.8849, 0.6159, 0.3839], ["Si", 0.0032, 0.255, 0.3394], ["Ge", 0.246, 0.0021, 0.3431], ["Si", 0.9987, 0.7478, 0.3406], ["Ge", 0.2442, 0.497, 0.3412], ["Si", 0.4961, 0.244, 0.3423], ["Ge", 0.7496, 0.9982, 0.3396], ["Si", 0.5058, 0.7514, 0.3397], ["Ge", 0.7466, 0.4959, 0.3413], ["Si", 0.1223, 0.125, 0.2978], ["Ge", 0.3778, 0.375, 0.2978], ["Si", 0.1223, 0.625, 0.2978], ["Ge", 0.3778, 0.875, 0.2978], ["Si", 0.6223, 0.125, 0.2978], ["Ge", 0.8778, 0.375, 0.2978], ["Si", 0.6223, 0.625, 0.2978], ["Ge", 0.8778, 0.875, 0.2978], ["Si", 0.0027, 0.0, 0.2552], ["Ge", 0.2472, 0.25, 0.2552], ["Si", 0.0027, 0.5, 0.2552], ["Ge", 0.2472, 0.75, 0.2552], ["Si", 0.5027, 0.0, 0.2552], ["Ge", 0.7472, 0.25, 0.2552], ["Si", 0.5027, 0.5, 0.2552], ["Ge", 0.7472, 0.75, 0.2552], ["Si", 0.1223, 0.375, 0.2127], ["Ge", 0.3778, 0.125, 0.2127], ["Si", 0.1223, 0.875, 0.2127], ["Ge", 0.3778, 0.625, 0.2127], ["Si", 0.6223, 0.375, 0.2127], ["Ge", 0.8778, 0.125, 0.2127], ["Si", 0.6223, 0.875, 0.2127], ["Ge", 0.8778, 0.625, 0.2127], ["Si", 0.0027, 0.25, 0.1702], ["Ge", 0.2472, 0.0, 0.1702], ["Si", 0.0027, 0.75, 0.1702], ["Ge", 0.2472, 0.5, 0.1702], ["Si", 0.5027, 0.25, 0.1702], ["Ge", 0.7472, 0.0, 0.1702], ["Si", 0.5027, 0.75, 0.1702], ["Ge", 0.7472, 0.5, 0.1702], ["Si", 0.1223, 0.125, 0.1276], ["Ge", 0.3778, 0.375, 0.1276], ["Si", 0.1223, 0.625, 0.1276], ["Ge", 0.3778, 0.875, 0.1276], ["Si", 0.6223, 0.125, 0.1276], ["Ge", 0.8778, 0.375, 0.1276], ["Si", 0.6223, 0.625, 0.1276], ["Ge", 0.8778, 0.875, 0.1276], ["Si", 0.9974, 0.006, 0.0873], ["Ge", 0.2479, 0.2461, 0.0837], ["Si", 0.002, 0.4975, 0.0825], ["Ge", 0.2469, 0.7508, 0.0844], ["Si", 0.5032, 0.0017, 0.0856], ["Ge", 0.747, 0.2505, 0.0832], ["Si", 0.4992, 0.5049, 0.0833], ["Ge", 0.7563, 0.741, 0.0858], ["Si", 0.119, 0.3679, 0.0397], ["Ge", 0.3826, 0.121, 0.04], ["Si", 0.1118, 0.877, 0.0463], ["Ge", 0.3855, 0.6441, 0.0384], ["Si", 0.6121, 0.3718, 0.04], ["Ge", 0.8999, 0.1443, 0.042], ["Si", 0.6338, 0.8766, 0.0485], ["Ge", 0.8832, 0.6237, 0.0366], ["Si", 0.0541, 0.2328, 0.9847], ["Ge", 0.231, 0.0015, 0.0034], ["Si", 0.9824, 0.784, 0.9989], ["Ge", 0.2641, 0.4926, 0.0036], ["Si", 0.4667, 0.2733, 0.9962], ["Ge", 0.7793, 0.9875, 0.0105], ["Si", 0.5432, 0.754, 0.0009], ["Ge", 0.7175, 0.5193, 0.9988], ["O", 0.9387, 0.0357, 0.5543], ["Ta", 0.875, 0.924, 0.8358], ["O", 0.713, 0.0371, 0.5255], ["O", 0.7301, 0.4645, 0.7067], ["O", 0.47, 0.8748, 0.8695], ["O", 0.464, 0.0212, 0.7952], ["O", 0.7884, 0.7443, 0.4766], ["Y", 0.1176, 0.6998, 0.8155], ["O", 0.5078, 0.3251, 0.5697], ["O", 0.663, 0.5605, 0.869], ["O", 0.185, 0.804, 0.6862], ["O", 0.2244, 0.109, 0.7788], ["O", 0.5315, 0.5502, 0.7847], ["O", 0.0927, 0.3451, 0.8615], ["O", 0.5535, 0.821, 0.791], ["O", 0.2213, 0.4114, 0.5789], ["O", 0.3705, 0.3799, 0.9887], ["Ta", 0.8931, 0.9241, 0.5907], ["O", 0.9633, 0.0566, 0.6426], ["Ta", 0.2155, 0.6019, 0.5862], ["O", 0.7018, 0.4436, 0.6276], ["Ta", 0.822, 0.1138, 0.9241], ["Y", 0.6165, 0.1034, 0.5778], ["O", 0.0962, 0.2769, 0.6854], ["O", 0.3396, 0.2189, 0.6277], ["O", 0.2141, 0.5401, 0.9524], ["O", 0.1254, 0.1114, 0.439], ["Ta", 0.709, 0.4201, 0.8929], ["O", 0.0919, 0.333, 0.9482], ["Ta", 0.7988, 0.5655, 0.6581], ["O", 0.39, 0.443, 0.6523], ["O", 0.5266, 0.0611, 0.6403], ["O", 0.9985, 0.2272, 0.515], ["O", 0.0418, 0.8635, 0.6135], ["Ta", 0.9666, 0.3845, 0.8219], ["Ta", 0.3764, 0.5611, 0.7663], ["O", 0.8141, 0.3857, 0.7881], ["O", 0.9155, 0.0265, 0.468], ["Ta", 0.7386, 0.3343, 0.7407], ["O", 0.2917, 0.6047, 0.8105], ["O", 0.5569, 0.698, 0.5386], ["O", 0.284, 0.7605, 0.5775], ["Ta", 0.5937, 0.964, 0.8329], ["O", 0.5212, 0.853, 0.9633], ["O", 0.7687, 0.2366, 0.5612], ["O", 0.0482, 0.7239, 0.7511], ["Ta", 0.3791, 0.0862, 0.667], ["O", 0.7184, 0.8397, 0.8487], ["O", 0.1402, 0.5836, 0.8828], ["Y", 0.266, 0.0066, 0.8412], ["O", 0.8377, 0.2187, 0.7133], ["O", 0.4025, 0.7133, 0.7367], ["O", 0.033, 0.5189, 0.803], ["O", 0.9534, 0.5677, 0.6872], ["Ta", 0.175, 0.4128, 0.9073], ["O", 0.216, 0.5554, 0.7209], ["Ta", 0.0961, 0.6582, 0.6999], ["O", 0.5171, 0.9183, 0.4668], ["O", 0.5596, 0.3368, 0.8805], ["Y", 0.4147, 0.2158, 0.7764], ["O", 0.003, 0.237, 0.7871], ["Y", 0.8958, 0.6159, 0.5331], ["O", 0.594, 0.2682, 0.7544], ["Ta", 0.4147, 0.8675, 0.7595], ["O", 0.3169, 0.3341, 0.9042], ["O", 0.3461, 0.3928, 0.7568], ["O", 0.7355, 0.4548, 0.9483], ["Y", 0.6554, 0.8574, 0.5099], ["O", 0.7415, 0.9722, 0.6145], ["O", 0.2357, 0.0106, 0.6513], ["Ta", 0.4515, 0.2069, 0.8925], ["O", 0.6248, 0.645, 0.9834], ["O", 0.1371, 0.623, 0.4364], ["O", 0.4741, 0.4655, 0.4704], ["O", 0.7165, 0.0491, 0.9627], ["Ta", 0.3752, 0.3702, 0.6024], ["O", 0.3646, 0.1928, 0.8422], ["Ta", 0.8061, 0.3931, 0.5831], ["O", 0.7318, 0.4918, 0.5408], ["O", 0.8792, 0.8799, 0.9852], ["O", 0.7845, 0.2506, 0.472], ["O", 0.9467, 0.7772, 0.8387], ["O", 0.0539, 0.0392, 0.7154], ["O", 0.9569, 0.8171, 0.686], ["O", 0.8971, 0.3073, 0.6317], ["O", 0.2654, 0.9008, 0.9615], ["Ta", 0.9548, 0.2062, 0.6704], ["O", 0.5053, 0.7659, 0.6304], ["Ta", 0.0615, 0.0849, 0.7741], ["O", 0.7396, 0.0333, 0.8145], ["O", 0.2344, 0.3126, 0.4755], ["Ta", 0.0873, 0.9299, 0.6656], ["O", 0.9235, 0.9449, 0.7752], ["O", 0.8654, 0.5826, 0.6057], ["O", 0.8384, 0.8008, 0.5571], ["Ta", 0.4034, 0.883, 0.9234], ["O", 0.6229, 0.1118, 0.4357], ["O", 0.4963, 0.2154, 0.9518], ["Y", 0.668, 0.6648, 0.8129], ["O", 0.4344, 0.9563, 0.7083], ["O", 0.0603, 0.0125, 0.8278], ["Ta", 0.4549, 0.7733, 0.578], ["Ta", 0.8643, 0.8299, 0.7355], ["O", 0.7938, 0.708, 0.764], ["O", 0.1889, 0.8262, 0.878], ["Ta", 0.1832, 0.7088, 0.9194], ["Y", 0.1056, 0.3856, 0.5184], ["O", 0.5721, 0.089, 0.8725], ["O", 0.3929, 0.554, 0.5766], ["O", 0.7636, 0.2403, 0.8963], ["O", 0.0552, 0.7404, 0.9578], ["O", 0.1537, 0.6079, 0.6384], ["O", 0.8895, 0.0002, 0.8881], ["O", 0.7298, 0.7115, 0.6674], ["O", 0.1038, 0.6064, 0.5448], ["O", 0.9516, 0.4288, 0.5583], ["O", 0.3564, 0.0482, 0.9061], ["O", 0.864, 0.4287, 0.8657], ["Y", 0.6271, 0.8868, 0.6635], ["Y", 0.2625, 0.3707, 0.696], ["O", 0.1514, 0.1247, 0.9809], ["O", 0.6241, 0.6156, 0.4374], ["O", 0.2746, 0.8631, 0.791], ["O", 0.3633, 0.1959, 0.7095], ["O", 0.5109, 0.9256, 0.5629], ["O", 0.9385, 0.1805, 0.9566], ["Y", 0.541, 0.4987, 0.5305], ["Ta", 0.8597, 0.1427, 0.5104], ["O", 0.7364, 0.9187, 0.7176], ["O", 0.3527, 0.7172, 0.9241], ["O", 0.9821, 0.4954, 0.4752]]}, "definitions": "The barrier for holes is the channel's valence edge less the insulator's, and that for electrons is the insulator's conduction edge less the channel's. By our own rule, the glass's valence edge passes over one filled level for every 20 anions, which in oxides usually puts it 0.2 to 0.7 eV under the highest, and with nitrogen can put it further. Its conduction edge passes over up to as many empty levels that are spread over fewer than ten atoms.", "run_times": ["r²SCAN and HSE06 on the channel's crystal in our DFT code (8 atoms): 40 s on 16 vCPUs (AMD EPYC).", "melt, quench and vibrations of the glass with PET-MAD, 6 runs (96 atoms): 1,650 to 1,811 s each on 4 vCPUs (AMD EPYC).", "r²SCAN relaxation of the glass in our DFT code, 6 runs (96 atoms): 253 to 549 s each on 16 vCPUs (AMD EPYC, Intel Xeon).", "levels of the glass in our DFT code, once with HSE06 and twice with dielectric-dependent PBE0, 6 runs (96 atoms): 205 to 773 s each on 16 vCPUs (AMD EPYC, Intel Xeon).", "melt and quench of the insulator on the channel with PET-MAD, 10 runs (219 atoms): 651 to 1,032 s each on 16 vCPUs (AMD EPYC, Intel Xeon).", "r²SCAN relaxation of the stack in our DFT code, 10 runs (219 atoms): 188 to 1,100 s each on 16 vCPUs (AMD EPYC, Intel Xeon)."]}